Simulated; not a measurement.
{"formula": "Y2Sc4C3S3", "space_group": "C2/c", "property": "band gap", "method": {"name": "HSE06, without phonons or spin–orbit coupling, but for the values that name the coupling", "program": "dft"}, "notes": ["Coordinates of k are in the reciprocal axes of the conventional cell."], "values": {"band_gap_eV": 0.53, "gap_type": "indirect", "valence_top_at": "Γ", "conduction_bottom_at": "zone-boundary point k = (1, 0, 0)", "least_direct_gap_eV": 1.13, "least_direct_gap_at": "zone-boundary point k = (1, 0, 0)", "band_gap_with_spin_orbit_eV": 0.51}, "structure": {"cell": {"a": 10.617, "b": 6.127, "c": 12.784, "beta": 105.97}, "sites": [["Y", "8f", 0.0476, 0.0831, 0.8923], ["Sc", "8f", 0.1171, 0.4187, 0.1001], ["Sc", "8f", 0.2156, 0.4165, 0.3999], ["C", "4c", 0.25, 0.25, 0], ["C", "8f", 0.0875, 0.2625, 0.5], ["S", "4e", 0, 0.5669, 0.25], ["S", "8f", 0.1751, 0.0922, 0.2498]], "relaxed_in": "r²SCAN", "starting_structure": "a calculated one from the Open Quantum Materials Database"}, "ground_state": {"method": "r²SCAN", "program": "dft", "energy_above_hull_meV_per_atom": 47, "band_gap_eV": 0.16, "magnetic_order": "none"}, "notes_on_the_results": {"notes": ["The gap with spin–orbit coupling is HSE06's, less the 0.02 eV that the coupling takes from the gap in r²SCAN on this structure."], "on_the_method": {"known_error": "In our tests on 27 semiconductors to which it gave under 1 eV, HSE06 missed the measured gap by 0.2 eV on average."}}, "run_times": {"this_property": ["HSE06 single point with band energies (24 atoms, 50 k-points, bands at 4 k-points): 38 s on 32 vCPUs (AMD EPYC).", "r²SCAN+SOC single point with band energies (24 atoms, 48 k-points, with a search for the band edges over many further k-points): 39 s on 16 vCPUs (AMD EPYC).", "Together these used 31 vCPU-minutes.", "Of these, the runs added for a study of the band edges with spin–orbit coupling (methods run: r²SCAN+SOC) used 10 vCPU-minutes.", "A calculation may also rest on runs that weren't added for it."]}}